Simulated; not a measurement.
{"formula": "Sr3Pd2Au3", "space_group": "Cmcm", "property": "Mössbauer parameters", "of": {"nucleus": "197Au"}, "method": {"name": "r²SCAN", "program": "dft", "known_error": "Those of linear gold(I) were 11 to 38% too small, and those of square-planar gold(III) up to 1.9 mm/s off, most of all where the measured one is near zero."}, "notes": ["Spin–orbit coupling is left out, which can move the gradients at and beside Au. In our tests it moved some heavy elements' by next to nothing, and Bi's in Bi₂Se₃ by over half.", "The line was fitted to shifts from −1.47 to +2.45 mm/s, so one outside that range may be further off."], "structure": {"cell": {"a": 4.492, "b": 11.298, "c": 16.335}, "sites": [["Sr", "4c", 0, 0.1084, 0.25], ["Sr", "8f", 0, 0.3814, 0.0902], ["Pd", "8f", 0, 0.3178, 0.618], ["Au", "4c", 0, 0.8269, 0.25], ["Au", "8f", 0, 0.0926, 0.0535]], "relaxed_in": "r²SCAN", "starting_structure": "a calculated one from the Alexandria database"}, "values": {"sites": {"Au1": {"isomer_shift_mm_per_s": null, "quadrupole_splitting_mm_per_s": -2.47, "Vzz_1e21_V_per_m2": -21.2, "asymmetry": 0.8, "Vzz_axis": "along c"}, "Au2": {"isomer_shift_mm_per_s": null, "quadrupole_splitting_mm_per_s": 2.97, "Vzz_1e21_V_per_m2": 28.0, "asymmetry": 0.04, "Vzz_axis": "at 87° to its shortest bond (to Pd)"}}}, "ground_state": {"method": "r²SCAN", "program": "dft", "energy_above_hull_meV_per_atom": 26, "magnetic_order": "none"}, "notes_on_the_results": {"notes": ["The parameters are for atoms at rest. Velocities are for the γ ray of 77.3 keV. The splitting has the sign of eQVzz, for the ground level's tabulated quadrupole moment Q of +547 mb (Stone, IAEA, INDC(NDS)-0833, 2021). A site's number counts its element's sites in the structure's order.", "At Au1 the isomer shift comes out as +6.01 mm/s.", "At Au2 the isomer shift comes out as +5.51 mm/s.", "By Löwdin's projections in the DFT code, Au1's d orbitals hold 9.73 electrons, and dxy + dx²−y² − (dxz + dyz)/2 − dz² is +0.01, with z along the axis of Vzz; Au2's d orbitals hold 9.71 electrons, and dxy + dx²−y² − (dxz + dyz)/2 − dz² is −0.02, with z along the axis of Vzz. These counts move charge from anions to cations, so they compare only between sites with like neighbours, and to about 0.03 electron. A positive imbalance makes Vzz more positive, but uneven p orbitals, which aren't counted, often outweigh it.", "The isomer shift is against a source in Pt, from the density at the nucleus by a straight line that is fitted to the measured shifts of 12 sites. It misses those by nearly a fifth of their range, so the shift isn't given as a value."]}, "run_times": {"this_property": ["r²SCAN single point with electric field gradients (16 atoms, 480 k-points): 5.0 min on 4 vCPUs (Intel Xeon).", "r²SCAN single point with electric field gradients on a coarser k-mesh as a check (16 atoms, 288 k-points): 2.4 min on 4 vCPUs (Intel Xeon).", "r²SCAN single point (16 atoms, 288 k-points): 14 s on 16 vCPUs (AMD EPYC).", "Together these used 33 vCPU-minutes."]}}